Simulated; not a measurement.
{"formula": "K4SnSb2F14", "space_group": "P-1", "property": "orbital make-up of the electronic states", "method": {"name": "r²SCAN, with Löwdin's projections of the states", "program": "our DFT code", "known_error": "In our tests on 61 crystals, our DFT code and VASP agreed within 0.05 eV on a centre and 1 point on a share nine times in ten, but another choice of orbitals often changes a share by 10 to 60% of itself, and typically moves a centre by 0.1 eV, or by 0.3 for an early metal's d and 0.7 for a metal's p."}, "notes": ["Our DFT code projects the states on free atoms' orbitals, made orthogonal by Löwdin's method, and our own script averages over energy, so counts and shares are approximate.", "A shell's centre is the mean energy of the middle 80% of its filled states, over all its element's atoms, and its marks are the means around their 10% and 90% points. Its count includes its share of the bonds, so a formally empty shell has one too.", "What a shell has below the lowest energy that is counted, as in the 2s bands of N, O and F, is left out, so its count can be short.", "Energies are from the valence-band top, and states are counted down to −12 eV, or −17 for K 3p, Sn 5s and Sb 5s. A shell may have gaps between its marks, so its centre is a mean and needn't be a level. Weight in a distant band can pull a mark far out, and the centre too.", "The shares of the highest filled and the lowest empty state are means over any states that are degenerate with them. Those within 0.3 eV can differ, since a flatter band nearby can outweigh that state.", "The rest of the states lies in shells that aren't named, such as most elements' outer s, or in no orbital, as between the atoms. Most metals' empty p shells aren't projected on, so their neighbours' counts and shares take in part of that weight.", "These states are calculated without spin–orbit coupling, which would split Sb 5p and Sn 5p.", "The remaining notes are on the crystal's structure and ground state.", "The gap of a halide in r²SCAN is typically 25 to 35% too narrow, by our tests."], "structure": {"cell": {"a": 6.728, "b": 7.431, "c": 7.586, "alpha": 92.57, "beta": 91.72, "gamma": 115.79}, "sites": [["K", "2i", 0.1481, 0.2665, 0.5855], ["K", "2i", 0.2844, 0.5519, 0.1434], ["Sn", "1a", 0, 0, 0], ["Sb", "2i", 0.3965, 0.8136, 0.6892], ["F", "2i", 0.061, 0.7697, 0.0546], ["F", "2i", 0.0803, 0.623, 0.6716], ["F", "2i", 0.1481, 0.1381, 0.2293], ["F", "2i", 0.2772, 0.9377, 0.4948], ["F", "2i", 0.2803, 0.1272, 0.8801], ["F", "2i", 0.4027, 0.5719, 0.8134], ["F", "2i", 0.4304, 0.662, 0.484]], "relaxed_in": "r²SCAN", "starting_structure": "a measured one from the Crystallography Open Database"}, "values": {"filled_shells": {"K 3p": {"electrons_per_atom": 6.0, "centre_eV": -10.72, "lower_mark_eV": -10.8, "upper_mark_eV": -10.6}, "Sn 5s": {"electrons_per_atom": 0.5, "centre_eV": -6.79, "lower_mark_eV": -6.8, "upper_mark_eV": -6.8}, "Sn 5p": {"electrons_per_atom": 0.7, "centre_eV": -4.51, "lower_mark_eV": -4.7, "upper_mark_eV": -3.7}, "Sb 5s": {"electrons_per_atom": 1.6, "centre_eV": -4.93, "lower_mark_eV": -8.0, "upper_mark_eV": -0.1}, "Sb 5p": {"electrons_per_atom": 1.2, "centre_eV": -3.42, "lower_mark_eV": -4.7, "upper_mark_eV": -0.2}, "F 2p": {"electrons_per_atom": 5.7, "centre_eV": -2.97, "lower_mark_eV": -4.9, "upper_mark_eV": -1.9}}, "shares_within_0.3_eV_of_the_valence_band_top_percent": {"F 2p": 52, "Sb 5s": 30, "Sb 5p": 15, "the rest": 3}, "shares_within_0.3_eV_of_the_conduction_band_bottom_percent": {"Sn 5s": 30, "Sb 5p": 27, "F 2p": 22, "Sb 5s": 1, "the rest": 20}, "shares_of_the_highest_filled_state_percent": {"F 2p": 51, "Sb 5s": 32, "Sb 5p": 15, "the rest": 2}, "shares_of_the_lowest_empty_state_percent": {"Sb 5p": 31, "Sn 5s": 27, "F 2p": 19, "the rest": 23}}, "ground_state": {"method": "r²SCAN", "program": "our DFT code", "energy_above_hull_meV_per_atom": 0, "magnetic_order": "none"}, "notes_on_the_results": {"notes": ["The highest energy at which K 3p holds most of the states is −10.56 eV, and the next band begins 2.55 eV above that."]}, "run_times": {"this_property": ["Our DFT code, r²SCAN single point with density of states (21 atoms, 4×4×4 k-mesh, 648-point k-mesh for the density of states): 67 s on 16 vCPUs (AMD EPYC)."]}}